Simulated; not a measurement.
{"formula": "KPaWO6", "space_group": "Imma", "property": "band gap", "method": {"name": "HSE06, without phonons or spin–orbit coupling, but for the values that name the coupling", "program": "dft", "known_error": "In our three tests on gaps that end in an empty f level, HSE06 without spin–orbit coupling lay 0 to 1.1 eV above the measured optical gap."}, "notes": ["The change that spin–orbit coupling makes to the gap is from HSE06 made self-consistent with it.", "Coordinates of k are in the reciprocal axes of the conventional cell.", "The remaining notes are on the crystal's structure and ground state.", "Few compounds of Pa have been made, so a missing competing phase is likelier than usual."], "structure": {"cell": {"a": 7.414, "b": 7.819, "c": 10.942}, "sites": [["K", "4e", 0, 0.25, 0.653], ["Pa", "4a", 0, 0, 0], ["W", "4c", 0.25, 0.25, 0.25], ["O", "4e", 0, 0.25, 0.2929], ["O", "4e", 0, 0.25, 0.9179], ["O", "16j", 0.2059, 0.076, 0.1315]], "relaxed_in": "r²SCAN", "starting_structure": "a calculated one from the Alexandria database"}, "values": {"band_gap_eV": 3.45, "gap_type": "direct", "valence_top_at": "zone-boundary point k = (0, 0, 1)", "conduction_bottom_at": "zone-boundary point k = (0, 0, 1)", "least_direct_gap_eV": 3.45, "band_gap_with_spin_orbit_eV": 3.26, "least_direct_gap_with_spin_orbit_eV": 3.26}, "ground_state": {"method": "r²SCAN", "program": "dft", "energy_above_hull_meV_per_atom": 92, "band_gap_eV": 2.46, "band_gap_with_spin_orbit_eV": 2.26, "magnetic_order": "none"}, "run_times": {"this_property": ["HSE06 single point with band energies (18 atoms, 3×3×3 k-mesh, bands at 7 k-points): 2.3 min on 16 vCPUs (Intel Xeon).", "HSE06 single point (18 atoms, 16 k-points): 31 s on 16 vCPUs (Intel Xeon).", "HSE06+SOC single point (18 atoms, 16 k-points): 4.4 min on 16 vCPUs (Intel Xeon).", "Together these used 1.9 vCPU-hours."]}}